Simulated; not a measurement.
{"formula": "HfIr4Zn2Ga", "space_group": "P4/mmm", "property": "optical response and colour of a metal", "method": {"name": "r²SCAN", "program": "dft", "known_error": "In our tests on 21 metals, its reflectance near 633 nm missed the measured one by 4 percentage points in the median, but by 19 to 28 in copper, TiN and AuAl₂, and in an earlier test by 38 in VN."}, "notes": ["The spectrum is that of independent particles, without local fields or spin–orbit coupling. The free electrons' damping isn't calculated, but taken as 0.1 eV. The transitions between bands are smeared by 0.1 eV, and their lifetimes, which would smooth peaks and dips, are left out.", "A reflectance is a flat surface's at normal incidence, and the colour is that of its mirror reflection in daylight. They and ε are means over polarisations. The film is free-standing and has that mean ε, and the sunlight is AM1.5G. The sphere is far smaller than the wavelength, and a value for a range is a mean over photon energy. The dip is the lowest clear local minimum from 390 to 750 nm, and its place is only rough.", "The lowest plasmon is taken as the first energy at which ε₁ rises through zero with an ε₂ under 2, or under 5 if that zero is sharp. The strongest peak of energy loss can lie far higher. Over 8 eV ε₁ often grazes zero, so the plasmon can be many eV wide, and another zero could have counted. Its energy hasn't been tested against measurement."], "values": {"unscreened_plasma_energy_of_free_electrons_eV": 4.91, "least_unscreened_plasma_energy_over_polarisations_eV": 4.78, "polarisation_of_plasmon_and_onset": "none, as they are those of the mean ε", "lowest_plasmon_eV": 19.21, "interband_onset_eV": null, "reflectance_percent": {"450 nm": 51, "550 nm": 46, "633 nm": 44, "650 nm": 45}, "permittivity_at_633_nm": {"ε1": 8.5, "ε2": 16}, "dip_in_reflectance": {"wavelength_nm": 620, "reflectance_percent": 44}, "interband_ε2": {"0.5 eV": 23, "0.75 eV": 19, "1 eV": 16, "1.25 eV": 16, "1.5 eV": 18, "2 eV": 15, "3 eV": 16, "5 eV": 10}, "colour_CIELAB": {"L*": 74, "a*": -2, "b*": -5, "C*": 5}, "sunlight_absorbed_by_an_opaque_piece_percent": 48, "daylight_through_a_10_nm_film_percent": 24, "width_of_hyperbolic_range_eV": 0.0, "absorption_of_a_small_sphere_in_water_um2_per_um3": {"400 to 700 nm": 11, "700 to 1350 nm": 6.5}, "mean_interband_ε2_from_800_to_2500_nm": 18}, "structure": {"cell": {"a": 4.318, "c": 6.218}, "sites": [["Hf", "1a", 0, 0, 0], ["Ir", "4i", 0, 0.5, 0.2633], ["Zn", "1b", 0, 0, 0.5], ["Zn", "1c", 0.5, 0.5, 0], ["Ga", "1d", 0.5, 0.5, 0.5]], "relaxed_in": "r²SCAN", "starting_structure": "a calculated one from the Open Quantum Materials Database"}, "ground_state": {"method": "r²SCAN", "program": "dft", "energy_above_hull_meV_per_atom": 1, "magnetic_order": "none"}, "notes_on_the_results": {"notes": ["The free electrons' plasma energy is 4.91 eV (4.8 across c and 5.2 along c). The mean ε₁ first rises through zero at 1.09 eV, but with an ε₂ of 17 that is too damped to count as a plasmon. The lowest zero that is sharp, or has little loss, is the plasmon at 19.21 eV.", "Up to 8 eV, the mean ε₂ of the transitions between bands has a local peak of 24 at 2.5 eV. It is already over 1 at 0.3 eV, the lowest energy that is looked at, so no onset is given. A clear window, in which it stays under 1 just above the plasmon, is looked for only where the plasmon lies under 5 eV.", "At 633 nm, depending on the polarisation, it reflects 47% across c and 39% along c, a contrast of 7 points by the unrounded values.", "The absorption of a small sphere of it in water has no strong, clear peak between 0.5 and 5 eV, but rises to 44 μm² per μm³ by 5 eV. The sphere's plasmon needs ε₁ near −3.5 and a small ε₂.", "From 6.20 eV to 6.77 eV, ε₁ is negative for one polarisation and positive for another, and that is the widest of several such stretches. But to count as hyperbolic it has to be larger in size than ε₂ in both, and no such range is 0.05 eV wide. Within that stretch it comes nearest at 6.30 eV, where ε is 0.35 + 8.9i across c and −0.48 + 12i along c."]}, "run_times": {"this_property": ["r²SCAN single point with independent-particle optics (8 atoms, 490 k-points, 245-point k-mesh for the optics, 128 bands, k·p interpolation between the k-points): 89 s on 4 vCPUs (AMD EPYC)."]}}